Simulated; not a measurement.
{"formula": "InAs", "space_group": "P6_3mc", "property": "Raman spectrum", "method": {"name": "harmonic modes at Γ, from force constants by displacements in r²SCAN+rVV10, and Born charges and Raman tensors by perturbation theory in r²SCAN, with Placzek's formula for a powder's areas at 532 nm and 300 K, off resonance", "program": "The DFT code, with our own scripts for the modes, their symmetries and their areas", "known_error": "In our tests on 40 insulators, half of 110 measured Raman lines were met within 1.4%, and nine in ten within 7%."}, "notes": ["Strongest means of largest area. Widths aren't calculated, and a narrow line may stand taller.", "Only a few kinds of bond are examined in naming a mode's motion, so it may also stretch others."], "caution": "Some of these results are doubtful; see the notes after them.", "structure": {"cell": {"a": 4.291, "c": 7.054}, "sites": [["In", "2b", "1/3", "2/3", 0], ["As", "2b", "1/3", "2/3", 0.3743]], "relaxed_in": "r²SCAN+rVV10", "starting_structure": "a calculated one from the Open Quantum Materials Database"}, "values": {"lines_allowed_by_symmetry": 4, "strongest_line_cm-1": null, "strongest_line_percent_of_area": null, "strongest_line_efficiency_1e-9_per_cm_per_sr": null, "total_efficiency_1e-9_per_cm_per_sr": null, "lines": [{"frequency_cm-1": 40, "symmetry": "E2", "area_percent_of_strongest": null, "kinetic_energy_and_motion": "In 64%, As 36%"}, {"frequency_cm-1": 211, "symmetry": "E2", "area_percent_of_strongest": null, "kinetic_energy_and_motion": "As 64%, In 36%; stretches In–As"}, {"frequency_cm-1": 212, "symmetry": "A1", "area_percent_of_strongest": null, "kinetic_energy_and_motion": "As 61%, In 39%; stretches In–As"}, {"frequency_cm-1": 215, "symmetry": "E1", "area_percent_of_strongest": null, "kinetic_energy_and_motion": "As 61%, In 39%; stretches In–As"}], "optical_modes_by_where_symmetry_allows_them": {"Raman": "2E2", "Raman and infrared": "A1 + E1", "neither Raman nor infrared": "2B1"}, "mean_electronic_permittivity": null}, "ground_state": {"method": "r²SCAN+rVV10", "program": "dft", "energy_above_hull_meV_per_atom": 7, "magnetic_order": "none"}, "notes_on_the_results": {"notes": ["In r²SCAN+rVV10 the crystal has almost no gap, so any laser would be in resonance.", "In r²SCAN+rVV10 the least direct gap is only 0.18 eV, under our limit of 0.3 eV, below which the response to a field may not be converged.", "In r²SCAN+rVV10 the least direct gap is only 0.18 eV, under our limit of 0.7 eV, below which a response of third order depends strongly on the gap, and may not be converged. So the lines' areas, the permittivity and any longitudinal frequency are unsettled, and nothing that rests on them counts as a value.", "Its lines under 50 cm⁻¹ aren't counted among the strongest, in the shares or in the efficiencies. They lie close to the laser's own line, and their areas go nearly as the inverse square of an unsure frequency. As calculated, and in percent of the strongest line above 50 cm⁻¹, the area is 50 at 40 cm⁻¹.", "By the unsettled areas, the line of largest area above 50 cm⁻¹, at 211 cm⁻¹ and of symmetry E2, has an efficiency of 29897 × 10⁻⁹ per cm and steradian, and 60% of the area of all the transverse lines above 50 cm⁻¹. Together, they have 49768 × 10⁻⁹ per cm and steradian.", "A spectrum might not resolve the strongest and the line at 212.3 cm⁻¹. As one line, they would have an efficiency of 40608 × 10⁻⁹ per cm and steradian, but only vibrations that symmetry makes equal count as one line here.", "With a least direct gap of only 0.18 eV in r²SCAN+rVV10, the Raman strengths are rough, and in our test a gap of 1.2 eV gave ZnO the wrong strongest line. They grow fast as a gap narrows, so any error in the gap shows in them, and a laser of 2.33 eV that is near the real gap, or above it, gives other strengths, by resonance.", "Polar modes are given at their transverse frequencies, with only the Raman area that is scattered within about 15 cm⁻¹ of those. Their longitudinal and oblique waves scatter at other frequencies, up to 237 cm⁻¹, and are left out of the lines, the total and the shares.", "A separate calculation of its harmonic spectrum, by frozen waves, found no imaginary mode at its own wavevectors.", "The remaining notes are on the crystal's structure and ground state.", "The crystal lies 7 meV per atom above another structure of this formula, a measured one (COD 1537448) in space group F-43m.", "In r²SCAN+rVV10, a gap as narrow as this crystal's is often half the real one, or less."]}, "run_times": {"this_property": ["r²SCAN+rVV10 finite-difference Γ-point phonons with their ground state, 2 runs (4 atoms): 21 s (486 k-points) and 47 s (1,764 k-points) on 16 vCPUs (AMD EPYC).", "r²SCAN DFPT permittivity and Born charges with their ground state (4 atoms, 486 k-points, 1,568-point k-mesh for the density and further k-points of its own for the field's response): 95 s on 4 vCPUs (AMD EPYC).", "r²SCAN DFPT Raman tensors and χ⁽²⁾ with their ground state (4 atoms, 144 k-points, 1,764-point k-mesh for the density and further k-points of its own for the field's response): 4.9 min on 16 vCPUs (AMD EPYC).", "Together these used 1.7 vCPU-hours."]}}